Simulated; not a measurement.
{"formula": "Nb2Rh2InSb", "space_group": "I-42d", "property": "large polarons", "method": {"name": "r²SCAN, by Fröhlich's model and Feynman's solution of it, from the band masses, the Born charges and the vibrations at Γ", "program": "dft", "known_error": "In our tests on six simple semiconductors and halides, the electrons' coupling lay within 20% of the value that follows from measurements in five (listed by Devreese, arXiv:cond-mat/0004497) and was half of it in CuCl (whose measured phonon we took from memory), and holes, edges of d or f bands and compounds of Pb, Bi or Po weren't tested."}, "notes": ["Spin–orbit coupling is left out. Where an edge is made of the levels of In or Sb, other than s levels, it can change that carrier's mass severalfold, and the other values change with the mass.", "Masses are in electron masses, at the polar phonons' energy from each band edge, and α is the Fröhlich coupling. The model leaves out short-range forces, which can trap a carrier whatever its α.", "Here k is in the reciprocal vectors of the cell that is given.", "The remaining notes are on the crystal's structure and ground state.", "In an intermetallic compound, boride, carbide or silicide of a transition metal, the gap in r²SCAN can be too wide as well as too narrow."], "caution": "Some of these results are doubtful; see the notes after them.", "values": {"electron_frohlich_coupling": null, "electron_polaron_binding_meV": null, "electron_polaron_mass_m_e": null, "hole_frohlich_coupling": 0.171, "hole_polaron_binding_meV": 5.4, "hole_polaron_mass_m_e": 0.35, "mean_longitudinal_polar_phonon_meV": 32}, "structure": {"cell": {"a": 6.16, "c": 12.345}, "sites": [["Nb", "8c", 0, 0, 0.2467], ["Rh", "8d", 0.2591, 0.25, 0.125], ["In", "4a", 0, 0, 0], ["Sb", "4b", 0, 0, 0.5]], "relaxed_in": "r²SCAN", "starting_structure": "a calculated one from the Open Quantum Materials Database"}, "ground_state": {"method": "r²SCAN", "program": "dft", "energy_above_hull_meV_per_atom": 0, "magnetic_order": "none"}, "notes_on_the_results": {"notes": ["ε∞ is 22.64 and ε₀ is 32.6, and 1/ε∞ − 1/ε₀, as a mean over directions, is 0.0135. The longitudinal polar modes that screen most lie at about 32 meV.", "Electrons, at Γ: the conductivity mass is 0.26, and α uses ⟨√m⟩² = 0.30. Summed over the polar modes, α is 0.15, and with a mean phonon of 32 meV the length √(ħ/2mω) is 20.1 Å. The polaron is bound by 4.8 meV, and its mass is 0.27. With the band's anisotropy, the coupling is taken to add to the polaron's mass as α = 0.18 would in a round band. By direction and band, the masses run from about 0.19 to 0.99 or more, so one mass stands for them only roughly. None of these numbers for the electrons counts as a value, since in r²SCAN another valley at a point near k = (0, 0, 0.99), or a flat stretch of the band, lies within 0.05 eV of their edge, and the model leaves that out.", "Holes, at Γ: the conductivity mass is 0.34, and α uses ⟨√m⟩² = 0.37, over 2 bands. Summed over the polar modes, α is 0.17, and with a mean phonon of 32 meV the length √(ħ/2mω) is 17.9 Å. The polaron is bound by 5.4 meV, and its mass is 0.35. With the band's anisotropy, the coupling is taken to add to the polaron's mass as α = 0.20 would in a round band. By direction and band, the masses run from about 0.16 to 1.3 or more, so one mass stands for them only roughly.", "With so narrow a calculated gap, ε∞ and a light band's mass can be far off, and the polarons' values with them."]}, "run_times": {"this_property": ["r²SCAN DFPT Γ-point phonons, permittivity and Born charges with their ground state (12 atoms, 200 k-points, further k-points of its own for the field's response): 2.5 min on 16 vCPUs (Intel Xeon).", "r²SCAN single point with band energies, 3 runs (12 atoms, 5×5×5 k-mesh): from 13 s (bands at 3 k-points) to 44 s (bands at 49 k-points) on 4 vCPUs (Intel Xeon), summing to 71 s.", "Together these used 45 vCPU-minutes."]}}